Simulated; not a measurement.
{"formula": "Na5Tb4Si4O16F", "space_group": "I-4", "property": "effective masses", "method": {"name": "r²SCAN without spin–orbit coupling or phonons, as the bare bands' conductivity masses, averaged over each edge's carriers at 300 K", "program": "Our DFT code and BoltzTraP2 26.3.1"}, "notes": ["A carrier's mass is the harmonic mean over directions.", "The distance to the next band is the least at one k-point, among the states within 0.1 eV of the edge.", "Real 4f levels, which are left out, can lie within the gap, and then take the place of a band edge.", "Coordinates of k are in the reciprocal axes of the conventional cell.", "The remaining notes are on the crystal's structure and ground state.", "Tb is calculated as trivalent, with its 4f electrons held in the core, so their moment and levels are left out. Its PAW file is pslibrary's, regenerated with an added f projector that was set by agreement with VASP.", "Tb's filled 4f level can really lie above the anions' bands, and narrow the gap greatly.", "The gap in r²SCAN is usually too narrow, unless a real 4f level lies inside it."], "caution": "Some of these results are doubtful; see the notes after them.", "structure": {"cell": {"a": 11.59, "c": 5.411}, "sites": [["Na", "2a", 0, 0, 0], ["Na", "8g", 0.0891, 0.3945, 0.4889], ["Tb", "8g", 0.1157, 0.8177, 0.4761], ["Si", "8g", 0.1036, 0.2471, 0.9891], ["O", "8g", 0.0339, 0.208, 0.7416], ["O", "8g", 0.0486, 0.1853, 0.2313], ["O", "8g", 0.1092, 0.3869, 0.0191], ["O", "8g", 0.2032, 0.7644, 0.0657], ["F", "2b", 0, 0, 0.5]], "relaxed_in": "r²SCAN", "starting_structure": "a calculated one from the Materials Project"}, "values": {"electron_mass_mₑ": 0.52, "electron_masses_by_direction_mₑ": {"in the ab plane": 0.51, "along c": 0.54}, "electron_density_of_states_mass_mₑ": 0.51, "effective_density_of_conduction_states_at_300_K_per_cm3": 9.1e+18, "conduction_bottom_at": "Γ", "distance_to_the_next_conduction_band_eV": 1.03, "hole_mass_mₑ": 9.5, "hole_masses_by_direction_mₑ": {"in the ab plane": 19, "along c": 4.7}, "hole_density_of_states_mass_mₑ": 12, "effective_density_of_valence_states_at_300_K_per_cm3": 1e+21, "valence_top_at": "near k = (0, 0, 0.18)", "distance_to_the_next_valence_band_eV": 0.0}, "ground_state": {"method": "r²SCAN", "program": "our DFT code", "energy_above_hull_meV_per_atom": 0, "magnetic_order_without_4f_moments": "none"}, "notes_on_the_results": {"on_the_method": {"known_error": "We have no test on bands as narrow as its holes', whose masses depend strongly on the functional, and whose real carriers often hop as small polarons."}}, "run_times": {"this_property": ["Our DFT code, r²SCAN single point with band energies, 5 runs (30 atoms, 24 k-points): from 13 s (bands at 28 k-points) to 80 s (bands at 320 k-points) on 16 vCPUs (AMD EPYC), summing to 3.8 min.", "Our DFT code, r²SCAN single point with band energies (30 atoms, 24 k-points, bands at 1 k-point): 17 s on 4 vCPUs (AMD EPYC).", "BoltzTraP2, band interpolation and Boltzmann transport (30 atoms, 9 bands, 257 irreducible k-points): 4 s on 4 vCPUs (Intel Xeon).", "Together these used 62 vCPU-minutes."]}}